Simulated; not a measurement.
{"formula": "PaPuSe4", "space_group": "P4/mmm", "property": "Bader charges", "method": {"name": "r²SCAN+rVV10, with Bader's analysis of the density", "program": "our DFT code", "known_error": "In our tests on over 100 crystals, our DFT code's and VASP's mean charges of an element differed by 0.01 e in the median, and by about 0.3 e at most, in perchlorates, where our DFT code's match a calculation with all the electrons."}, "notes": ["A Bader charge is not an oxidation state: in a salt it's usually smaller, and in an alloy it also counts how the atoms share the space.", "Our own script averages the atoms' charges, and gives any maximum of the density on a bond between two like atoms of a non-metal or metalloid to those atoms.", "Electrons between the atoms, as in an electride, count as an atom's unless the density has a maximum there.", "The values leave out spin–orbit coupling.", "The remaining notes are on the crystal's structure and ground state.", "Few compounds of Pa have been made, so a missing competing phase is likelier than usual.", "A partly filled 5f shell has several states in r²SCAN, and a calculation can end in one that is up to 0.1 eV per atom above the lowest, with another gap and another ranking of the magnetic orders.", "r²SCAN puts the filled 5f levels of protactinium and plutonium too high and the empty ones too low, which can close a gap, and then makes its magnetic order unreliable.", "r²SCAN+rVV10 can give a metal moments that are too large, or that the real one lacks, and can choose the wrong order."], "caution": "The crystal's structure or ground state is in some doubt; see the notes after the results.", "values": {"mean_charges_e": {"Pa": 2.18, "Pu": 1.74, "Se": -0.98}, "mean_basin_volumes_Å3": {"Pa": 20.0, "Pu": 20.6, "Se": 29.3}}, "structure": {"cell": {"a": 4.803, "c": 6.836}, "sites": [["Pa", "1a", 0, 0, 0], ["Pu", "1d", 0.5, 0.5, 0.5], ["Se", "4i", 0, 0.5, 0.2418]], "relaxed_in": "r²SCAN+rVV10", "starting_structure": "a calculated one from the Alexandria database"}, "ground_state": {"method": "r²SCAN+rVV10", "program": "our DFT code", "energy_above_hull_meV_per_atom": 14, "magnetic_order": "ferromagnetic"}, "notes_on_the_results": {"notes": ["The remaining notes are on the crystal's structure and ground state.", "The ground state's moments on plutonium are the spins alone, without the orbital moments that spin–orbit coupling brings. The real moments on plutonium, and their order, may be quite different, or they may vanish.", "A distortion to a lower symmetry strains the crystal by up to 0.4%, which is averaged out in the structure that is given.", "Spin–orbit coupling takes the ground state's density of states at the Fermi level from 0.11 to 0.36 per eV per atom."]}, "run_times": {"this_property": ["Our DFT code, r²SCAN+rVV10 single point with Bader charges (6 atoms, 560 k-points, spin-polarised): 1.9 min on 16 vCPUs (Intel Xeon)."]}}